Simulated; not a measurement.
{"property": "how strain changes a point defect's energies", "host": "B2 NiAl", "formula": "NiAl", "defect": "Ta on a site of Al", "symbol": "Ta_Al", "method": "Plane-wave PAW DFT, in a supercell of 128 sites with 6×6×6 k-points, Methfessel–Paxton smearing of 0.2 eV and the defect's own symmetry, at 0 K and without vibrations, dispersion or spin–orbit coupling. It started on that site and was rattled and relaxed, and no other site was searched. PBEsol relaxed the atoms to 0.005 eV/Å without strain, and to 0.01 at each strain of the series. r²SCAN and RPBE each moved the atoms again, without strain. Each method has its own lattice and elastic constants, and its cutoff's middle is 390 eV in PBEsol, 570 eV in r²SCAN and 390 eV in RPBE. Each relaxed cell was searched for lower electronic states of that symmetry. A strained one starts from the unstrained structure and magnetic order, so another form may come lower under strain. Dipoles come from the stress less the perfect supercell's, averaged over the defect's own symmetry.", "known_error": "On about 4×4×4 k-points the main method (PBEsol, or RPBE in Fe, Co and Ni) missed 63 measured volumes of solutes and vacancies in elemental metals by just over 25% of their mean size on average, with every clear sign right, which narrowly fails a mark that was set beforehand. It was worst in iron and for both vacancies that were checked, whose contractions came out about twice the measured ones. No compound was checked. The series' departures from straight lines depend on the k-mesh, and are unsure.", "definitions": "Strain and stress are positive in tension. The conventional cell's a lies along x and its b in the plane of x and y, and tensors are listed as xx, yy, zz, yz, xz and xy. The elastic dipole is minus the formation energy's slope in the strain, with the atoms' chemical potentials fixed. The relaxation volume is that energy's slope in the pressure, where 1 Å³ is 6.24 meV/GPa. It's the crystal's change of volume at a fixed number of sites. An atom's listed neighbours are only its nearest, and may leave out bonds that are over about a tenth longer. Under biaxial strain the crystal is a film on the named plane with a free face, and under uniaxial stress a bar along the named direction with free sides, both by linear elasticity.", "notes": [], "host_crystal": {"space_group": "Pm-3m", "a_b_c_Å": {"PBEsol": [2.862, 2.862, 2.862], "r²SCAN": [2.864, 2.864, 2.864], "RPBE": [2.916, 2.916, 2.916]}, "volume_per_atom_Å3": {"PBEsol": 11.72, "r²SCAN": 11.74, "RPBE": 12.4}, "bulk_modulus_GPa": {"PBEsol": 173, "r²SCAN": 176, "RPBE": 149}, "elastic_constants_in_PBEsol_GPa": {"C11": 225, "C12": 147, "C44": 128}}, "structure_in_PBEsol": {"point_group_within_0.04_Å": "m-3m", "in_words": "One Ta has 8 Ni at 2.51 Å, and lies on a site of Al, which in the perfect crystal has 8 neighbours at a mean 2.48 Å.", "nearest_atoms_Å": ["Ta 0.00 0.00 0.00", "Ni -1.45 -1.45 -1.45", "Ni -1.45 -1.45 1.45", "Ni 1.45 -1.45 -1.45", "Ni 1.45 -1.45 1.45", "Ni -1.45 1.45 -1.45", "Ni 1.45 1.45 -1.45", "Ni -1.45 1.45 1.45", "Ni 1.45 1.45 1.45"]}, "Bader_charges_and_volumes_in_PBEsol": "Ta +1.00 e and 13.3 Å³; the perfect host's Al +1.74 e and 6.2 Å³; the perfect host's Ni -1.74 e and 17.2 Å³", "elastic_dipole_eV": {"PBEsol": [7.0, 7.0, 7.0, 0.0, 0.0, 0.0], "r²SCAN": [7.5, 7.5, 7.5, 0.0, 0.0, 0.0], "RPBE": [6.3, 6.3, 6.3, 0.0, 0.0, 0.0]}, "relaxation_volume_Å3": {"PBEsol": 6.5, "r²SCAN": 6.9, "RPBE": 6.8}, "slopes_of_the_formation_energy": {"meV_per_%_of_biaxial_strain": {"(0 0 1)": {"PBEsol": -48, "r²SCAN": -54, "RPBE": -43}}, "meV_per_%_of_strain_under_uniaxial_stress": {"[1 0 0]": {"PBEsol": -15, "r²SCAN": -17, "RPBE": -13}}}, "agreement_of_the_methods": "Each of the defect's volumes and slopes has 3 methods. Of the 3 that aren't close to zero, they agree on every sign, and their range is a median 20% of the largest size.", "series_in_PBEsol": {"hydrostatic_pressure": {"volume_change_%": [-1.5, 0.0, 1.5], "pressure_GPa": [2.68, 0.0, -2.5], "defect": {"change_in_formation_energy_meV": [108, 0, -101], "mean_distance_from_Ta_to_its_8_nearest_Ni_Å": [2.495, 2.506, 2.517]}}, "biaxial_strain_on_(0 0 1)": {"strain_%": [-2.0, -1.0, 0.0, 1.0, 2.0], "stress_GPa": [-3.42, -1.75, 0.0, 1.86, 3.87], "volume_change_per_unit_strain": 0.69, "defect": {"change_in_formation_energy_meV": [112, 53, 0, -44, -77], "mean_distance_from_Ta_to_its_8_nearest_Ni_Å": [2.498, 2.502, 2.506, 2.511, 2.516]}}, "uniaxial_stress_along_[1 0 0]": {"strain_%": [-1.0, 0.0, 1.0], "stress_GPa": [-1.16, 0.0, 1.02], "volume_change_per_unit_strain": 0.21, "defect": {"change_in_formation_energy_meV": [16, 0, -13], "mean_distance_from_Ta_to_its_8_nearest_Ni_Å": [2.505, 2.506, 2.508]}}}, "run_times": ["PBEsol relaxation, in the DFT code (128 atoms): 35 s on 32 vCPUs (AMD EPYC).", "PBEsol relaxation and search for lower states of the perfect supercell, in the DFT code (128 atoms): 56 s on 32 vCPUs (AMD EPYC).", "PBEsol relaxation and search for lower states, in the DFT code (128 atoms): 139 s on 32 vCPUs (AMD EPYC).", "PBEsol relaxations and searches for lower states under strain of the perfect supercell, in the DFT code, 3 runs (128 atoms): 116 to 393 s each on 32 vCPUs (AMD EPYC).", "PBEsol relaxations and searches for lower states under strain, in the DFT code, 3 runs (128 atoms): 343 to 2,123 s each on 32 vCPUs (AMD EPYC, Intel Xeon).", "r²SCAN relaxation and search for lower states of the perfect supercell, in the DFT code (128 atoms): 123 s on 32 vCPUs (AMD EPYC).", "r²SCAN relaxation and search for lower states, in the DFT code (128 atoms): 375 s on 32 vCPUs (AMD EPYC).", "RPBE relaxation and search for lower states of the perfect supercell, in the DFT code (128 atoms): 76 s on 32 vCPUs (AMD EPYC).", "RPBE relaxation and search for lower states, in the DFT code (128 atoms): 166 s on 32 vCPUs (AMD EPYC)."]}